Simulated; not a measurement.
{"formula": "C3H5Cl3MnN2", "space_group": "C2/c", "property": "refractive index and optical absorption", "method": {"name": "r²SCAN+rVV10 by independent particles, moved to HSE06's gap, without excitons, local fields, phonons or spin–orbit coupling", "program": "dft", "known_error": "We have no test on magnets, and in our tests on 54 other crystals with direct gaps over 1.2 eV, it missed the refractive index measured below the gap by 3% on average."}, "notes": ["In a magnet one shift for all transitions is crude, and those within an ion's own shell, which colour many such crystals, are missing. Its magnetic order, with its orbitals, has less symmetry than the given structure, and so adds to any difference between polarisations. Domains, or warmth, would average that part out. Local fields would lower the index and the absorption most for light polarised perpendicular to its chains.", "The onsets share the error of HSE06's gap. We have no test on such salts of divalent manganese, and in our tests on ten ionic halides without moments, to which it gave 4 to 6 eV, HSE06 was 1.1 to 2.6 eV narrower than the measured band gap.", "The remaining notes are on the crystal's structure and ground state.", "Without a U, the gap in r²SCAN+rVV10 of a compound with moments on an open d shell can be several times too narrow.", "r²SCAN+rVV10 can choose the wrong magnetic order, or give one to a crystal that really has none."], "values": {"refractive_index_at_long_wavelengths": 1.72, "electronic_permittivity": 2.97, "refractive_index_at_589_nm": 1.75, "refractive_index_at_589_nm_by_polarisation": {"along b": 1.69, "along c": 1.76, "perpendicular to the bc plane": 1.79}, "birefringence_at_long_wavelengths": 0.092, "birefringence_at_589_nm": 0.098, "abbe_number": 42, "onset_of_direct_absorption_at_1_per_μm_eV": 4.84, "onset_above_band_gap_eV": 0.37, "onset_of_direct_absorption_at_10_per_μm_eV": 6.46, "direct_absorption_at_589_nm_per_μm": 0, "efficiency_of_an_ideal_solar_cell_0.5_μm_thick_by_direct_absorption_percent": 0.0}, "structure": {"cell": {"a": 22.297, "b": 3.705, "c": 20.699, "beta": 121.42}, "sites": [["Mn", "8f", 0.2063, 0.0356, 0.2965], ["C", "8f", 0.0155, 0.3941, 0.4281], ["C", "8f", 0.0835, 0.3112, 0.4858], ["C", "8f", 0.1271, 0.434, 0.461], ["N", "8f", 0.0193, 0.4424, 0.8728], ["N", "8f", 0.0866, 0.4186, 0.8928], ["H", "8f", 0.0201, 0.3345, 0.6781], ["H", "8f", 0.0353, 0.3485, 0.0787], ["H", "8f", 0.1005, 0.1796, 0.539], ["H", "8f", 0.0988, 0.3033, 0.8555], ["H", "8f", 0.1833, 0.4254, 0.4871], ["Cl", "8f", 0.0852, 0.0253, 0.2661], ["Cl", "8f", 0.1745, 0.4677, 0.6934], ["Cl", "8f", 0.2418, 0.4629, 0.8903]], "relaxed_in": "r²SCAN+rVV10", "starting_structure": "a measured one from the Crystallography Open Database"}, "ground_state": {"method": "r²SCAN+rVV10", "program": "dft", "energy_above_hull_meV_per_atom": 192, "magnetic_order": "antiferromagnetic"}, "notes_on_the_results": {"notes": ["Every transition is moved up by 1.42 eV, which makes the least direct gap 4.58 eV, as in HSE06. The band gap in HSE06 is 4.47 eV, and without phonons nothing is absorbed between the two.", "The transition across r²SCAN+rVV10's least direct gap is forbidden or nearly so: its Kane energy 2|p|²/m is under 0.01 eV. The first transition at that point whose mean Kane energy is 1 eV or more lies 2.13 eV higher.", "Some polarisation reaches 1 per μm at 4.60 eV, and at 5.15 eV all of them do, a spread of 0.55 eV. The first polarisation lies at 53° from c and the last at 3° from a, 71° apart. In between, the strongest absorption falls back to 0.74 per μm, at 4.69 eV.", "Up to 12 eV, the mean ε₂, smoothed, has peaks of 0.28 at 5.2 eV, 3.0 at 7.1 eV and 3.4 at 8.7 eV."]}, "run_times": {"this_property": ["HSE06 single point with band energies (112 atoms, 4 k-points, bands at 2 k-points, spin-polarised): 3.0 min on 32 vCPUs (AMD EPYC).", "r²SCAN+rVV10 single point with independent-particle optics (112 atoms, 30 k-points, 357 empty bands, spin-polarised): 2.1 h on 32 vCPUs (AMD EPYC).", "r²SCAN+rVV10 single point with independent-particle optics (112 atoms, 30 k-points, 1 k-point for the optics, 209 empty bands, spin-polarised): 10 min on 16 vCPUs (AMD EPYC).", "Together these used 70 vCPU-hours."]}}